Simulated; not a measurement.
{"material": "LaPtIn", "space_group": "P-62m (189)", "method": "Plane-wave PAW DFT in our DFT code, on a perfect, fully ordered crystal, which may really be disordered, or stable only at another pressure or temperature. The main method, r²SCAN, relaxed it at 0 K within its space group, and searched its primitive cell for a lower electronic or magnetic state. Its Fermi surface is in r²SCAN, PBEsol, LAK (the meta-GGA of Lebeda, Aschebrock and Kümmel), HSE06 and r²SCAN with spin–orbit coupling, all from that structure and any moments, with no further search. Spin–orbit coupling is left out unless it's named. The interpolated bands were cut into sheets at a row of energies, for a thermal mean at 295 K, and Chambers's formula was summed over the electrons' semiclassical orbits on them, without magnetic breakdown. Except in any section on phonons, the scattering isn't calculated. Every state is assumed to have either the same mean free path λ or the same relaxation time, whose size then cancels from the weak-field Hall coefficient. In r²SCAN, PBEsol, LAK, HSE06 and r²SCAN with spin–orbit coupling the sheets are the program's coarser ones, since the run with the usual ones failed. The Hall tensors for assumed scattering in r²SCAN, PBEsol, LAK, HSE06 and r²SCAN with spin–orbit coupling, at 295 K, and any bands' parts of them, come instead from further runs, in which our own code summed the weak-field limit of Chambers's formula over the sheets' triangles, with no orbits. Those sheets were cut at the usual accuracy, though in PBEsol, LAK, HSE06 and r²SCAN with spin–orbit coupling without the program's optional refinement.", "definitions": "The Hall tensor R is that of E = (R B) × J, and is negative for electrons. Its mean is a third of its trace. The Hall density is 1/|eR|, from that mean, and counts the carriers only for a single round pocket. ρλ is the resistivity times an equal path, and its mean is that of the mean conductivity. The Hall mobility is the size of the mean R over the mean resistivity, so in an anisotropic metal it mixes directions. It's left out where the anisotropy is extreme, or puts it above the mobility for every choice of axes. The ballistic conductance is per area of the named plane. x lies along a, y in the plane of a and b, and z at right angles to both.", "tests": "Our tests, as shares of a Hall tensor's largest component (or of 0.5e-10 m³/C, if that is more), for assumed scattering: in the main method, finer meshes and sheets moved about 4,000 metals' tensors at 0 K by a median 0.3%, about one in 100 by over 10%, and the worst by 56%. Our own sum over the triangles stands in for the orbits where the usual sheets failed, where ρλ differs over tenfold between directions, or where the tensors at 0 and 295 K lie very far apart. In PBEsol, VASP with BoltzTraP2 repeated 131 cells of up to 8 atoms within a median 2.5% for equal paths and 5% for equal times, though a tenth were over about 20% off, and the worst 73%. The finer settings moved the mean transverse magnetoresistance at 100 T nm by a median 0.3% of itself and up to 20%, where it's over 0.001%. HSE06's k-mesh is twice as coarse as the others', and neither it nor the phonons' meshes were tested.", "lab_check": "Our Hall coefficients missed their lab check, which was fixed beforehand for equal paths. In 15 nonmagnetic compounds at room temperature, two of them silicides and none an aluminide, the main method's differed from the measured ones by a median 59%, with one sign wrong, and 5 of 14 elements' signs were wrong too. For equal times the compounds' differed by 57%, with no sign wrong. With the phonons' own scattering they differed by 39%, with no sign wrong, in the 14 that gave a value. Most of the measurements are of films or were read off figures, and three doubtful ones were left out. Other studies of three of our worst misses, which we looked for only afterwards, differ from those used by up to tenfold and lie nearer to ours, so these figures may overstate our errors up to twofold.", "series": ["Crystals in P-62m with 3 In, 1+2 Pt and 3 X in the primitive cell: Hall coefficients", "Crystals in P-62m with 3 In, 3 La and 1+2 X in the primitive cell: Hall coefficients"], "doubts": ["Some of these results are doubtful; see the notes after them."], "with_the_phonons'_scattering": "Its phonons weren't calculated, so its stability is unchecked too.", "Hall_coefficient_at_295_K_for_assumed_scattering_1e-10_m3_C": {"r²SCAN": {"equal_mean_free_paths": {"field along a": 0.842, "field along c": 5.41, "mean": 2.37}, "equal_relaxation_times": {"field along a": 2.06, "field along c": 10.0, "mean": 4.71}}, "PBEsol": {"equal_mean_free_paths": {"field along a": 0.367, "field along c": 5.57, "mean": 2.1}, "equal_relaxation_times": {"field along a": 1.62, "field along c": 9.93, "mean": 4.39}}, "LAK": {"equal_mean_free_paths": {"field along a": 0.984, "field along c": 7.03, "mean": 3.0}, "equal_relaxation_times": {"field along a": 2.33, "field along c": 11.9, "mean": 5.53}}, "HSE06": {"equal_mean_free_paths": {"field along a": 0.569, "field along c": 6.82, "mean": 2.65}, "equal_relaxation_times": {"field along a": 2.04, "field along c": 11.1, "mean": 5.07}}, "r²SCAN with spin–orbit coupling": {"equal_mean_free_paths": {"field along a": 1.99, "field along c": 6.69, "mean": 3.56}, "equal_relaxation_times": {"field along a": 5.58, "field along c": 12.4, "mean": 7.84}}}, "its_mean_for_equal_paths": {"sign": "All 5 methods with a value have it positive, though they share that assumption.", "range_across_methods_1e-10_m3_C": 1.46, "as_percent_of_their_mean_size": 53.0}, "from_that_mean": {"r²SCAN": {"sign": "as of holes", "Hall_density_1e22_per_cm3": 2.64, "Hall_density_per_atom": 0.634, "Hall_mobility_for_each_nm_of_path_cm2_V_s": 1.27}, "PBEsol": {"sign": "as of holes", "Hall_density_1e22_per_cm3": 2.97, "Hall_density_per_atom": 0.714, "Hall_mobility_for_each_nm_of_path_cm2_V_s": 1.11}, "LAK": {"sign": "as of holes", "Hall_density_1e22_per_cm3": 2.08, "Hall_density_per_atom": 0.5, "Hall_mobility_for_each_nm_of_path_cm2_V_s": 1.58}, "HSE06": {"sign": "as of holes", "Hall_density_1e22_per_cm3": 2.35, "Hall_density_per_atom": 0.565, "Hall_mobility_for_each_nm_of_path_cm2_V_s": 1.44}, "r²SCAN with spin–orbit coupling": {"sign": "as of holes", "Hall_density_1e22_per_cm3": 1.76, "Hall_density_per_atom": 0.422, "Hall_mobility_for_each_nm_of_path_cm2_V_s": 1.65}}, "by_band_in_r²SCAN_for_equal_paths": {"about": "The bands near the Fermi level, upwards in energy, but for those with next to no part. Two that a screw axis sticks together on a face of the zone count as one.", "bands": [{"percent_of_the_conductivity": 5.5, "part_of_the_mean_Hall_coefficient_1e-10_m3_C": 1.39}, {"percent_of_the_conductivity": 23.3, "part_of_the_mean_Hall_coefficient_1e-10_m3_C": 1.95}, {"percent_of_the_conductivity": 27.9, "part_of_the_mean_Hall_coefficient_1e-10_m3_C": 0.999}, {"percent_of_the_conductivity": 27.1, "part_of_the_mean_Hall_coefficient_1e-10_m3_C": 1.08}, {"percent_of_the_conductivity": 15.9, "part_of_the_mean_Hall_coefficient_1e-10_m3_C": -2.63}, {"percent_of_the_conductivity": 0.3, "part_of_the_mean_Hall_coefficient_1e-10_m3_C": -0.425}]}, "magnetoresistance": {"about": "The rise of the resistivity in a field, in % and to no finer than 0.001, for equal paths. It depends only on the field times the path. A mean is over fields and currents along x, y and z. These values have no lab check.", "transverse_mean": {"r²SCAN": {"100 T nm": 2.6, "1000 T nm": 67.0}, "PBEsol": {"100 T nm": 2.7, "1000 T nm": 71.0}, "LAK": {"100 T nm": 2.6, "1000 T nm": 67.0}, "HSE06": {"100 T nm": 2.5, "1000 T nm": 66.0}, "r²SCAN with spin–orbit coupling": {"100 T nm": 2.0, "1000 T nm": 61.0}}, "longitudinal_mean": {"r²SCAN": {"100 T nm": 1.4, "1000 T nm": 25.0}, "PBEsol": {"100 T nm": 1.4, "1000 T nm": 25.0}, "LAK": {"100 T nm": 1.5, "1000 T nm": 25.0}, "HSE06": {"100 T nm": 1.3, "1000 T nm": 24.0}, "r²SCAN with spin–orbit coupling": {"100 T nm": 1.0, "1000 T nm": 21.0}}, "in_r²SCAN_at_100_T_nm": {"field along x": {"current along x": 1.9, "current along y": 4.1, "current along z": 1.5}, "field along y": {"current along x": 4.1, "current along y": 1.8, "current along z": 1.5}, "field along z": {"current along x": 2.1, "current along y": 2.1, "current along z": 0.61}}}, "Fermi_surface": {"r²SCAN": {"rho_lambda_1e-16_ohm_m2": {"along a": 23.7, "along c": 13.1, "mean": 18.7}, "mean_speed_1e5_m_s": 4.09, "ballistic_conductance_1e15_S_m2": {"(0001)": 0.487, "(10-10)": 0.339, "(11-20)": 0.339, "(10-11)": 0.464}}, "PBEsol": {"rho_lambda_1e-16_ohm_m2": {"along a": 23.6, "along c": 13.6, "mean": 19.0}, "mean_speed_1e5_m_s": 3.85, "ballistic_conductance_1e15_S_m2": {"(0001)": 0.475, "(10-10)": 0.338, "(11-20)": 0.337, "(10-11)": 0.452}}, "LAK": {"rho_lambda_1e-16_ohm_m2": {"along a": 24.7, "along c": 12.9, "mean": 18.9}, "mean_speed_1e5_m_s": 4.17, "ballistic_conductance_1e15_S_m2": {"(0001)": 0.49, "(10-10)": 0.329, "(11-20)": 0.328, "(10-11)": 0.463}}, "HSE06": {"rho_lambda_1e-16_ohm_m2": {"along a": 25.3, "along c": 11.9, "mean": 18.4}, "mean_speed_1e5_m_s": 4.7, "ballistic_conductance_1e15_S_m2": {"(0001)": 0.521, "(10-10)": 0.325, "(11-20)": 0.322, "(10-11)": 0.488}}, "r²SCAN with spin–orbit coupling": {"rho_lambda_1e-16_ohm_m2": {"along a": 29.9, "along c": 13.8, "mean": 21.5}, "mean_speed_1e5_m_s": 3.84, "ballistic_conductance_1e15_S_m2": {"(0001)": 0.453, "(10-10)": 0.278, "(11-20)": 0.277, "(10-11)": 0.419}}}, "at_0_K": {"Hall_coefficient_1e-10_m3_C": {"r²SCAN": {"equal_mean_free_paths": {"field along a": 0.754, "field along c": 4.4, "mean": 1.97}, "equal_relaxation_times": {"field along a": 1.61, "field along c": 9.88, "mean": 4.37}}}, "largest_change_of_a_component_with_finer_meshes_and_sheets_in_r²SCAN": {"equal_mean_free_paths": {"1e-10_m3_C": 0.046, "percent_of_the_largest_component": 1.1}, "equal_relaxation_times": {"1e-10_m3_C": 0.043, "percent_of_the_largest_component": 0.4}}}, "copper_calculated_likewise": {"Hall_coefficient_at_295_K_1e-10_m3_C": {"with_the_phonons'_scattering": {"r²SCAN": -0.399, "PBEsol": -0.389, "RPBE": -0.477}, "equal_mean_free_paths": {"r²SCAN": -0.357, "PBEsol": -0.358, "LAK": -0.35, "HSE06": -0.375}, "equal_relaxation_times": {"r²SCAN": -0.452, "PBEsol": -0.453, "LAK": -0.444, "HSE06": -0.472}}, "transverse_magnetoresistance_at_100_T_nm_percent": {"r²SCAN": 0.027, "PBEsol": 0.027, "LAK": 0.027, "HSE06": 0.028}}, "structure_in_r²SCAN": {"conventional_cell": {"lengths_A": [7.7692, 7.7692, 4.1359], "angles_deg": [90.0, 90.0, 120.0]}, "primitive_vectors_A": [[7.7692, 0.0, 0.0], [-3.8846, 6.7283, 0.0], [0.0, 0.0, 4.1359]], "fractional_sites": [["La", 0.4138, 0.0, 0.0], ["La", 0.0, 0.4138, 0.0], ["La", 0.5862, 0.5862, 0.0], ["Pt", 0.0, 0.0, 0.0], ["Pt", 0.3333, 0.6667, 0.5], ["Pt", 0.6667, 0.3333, 0.5], ["In", 0.7537, 0.0, 0.5], ["In", 0.0, 0.7537, 0.5], ["In", 0.2463, 0.2463, 0.5]]}, "notes_on_the_results": {"doubts": ["In HSE06 the program warned of a possible lower state, with a gap or unpaired spins, though true metals can get that warning too. None was searched for."]}, "run_times": ["r²SCAN relaxation of the crystal, with a search for lower electronic states, in our DFT code (9 atoms): 354 s on 32 vCPUs (Intel Xeon).", "r²SCAN Fermi sheets at 295 K, with their orbits in a magnetic field, in our DFT code, in which at least one calculation stopped for want of memory: 135 s on 16 vCPUs (Intel Xeon).", "r²SCAN Fermi sheets at 295 K, with their orbits in a magnetic field, in our DFT code (9 atoms): 75 s on 16 vCPUs (AMD EPYC).", "r²SCAN Fermi sheets at 0 K, with their orbits in a magnetic field, in our DFT code, 2 runs (9 atoms): 54 to 62 s each on 16 vCPUs (AMD EPYC, Intel Xeon).", "PBEsol Fermi sheets at 295 K, with their orbits in a magnetic field, in our DFT code, in which at least one calculation stopped for want of memory: 78 s on 16 vCPUs (AMD EPYC).", "PBEsol Fermi sheets at 295 K, with their orbits in a magnetic field, in our DFT code (9 atoms): 60 s on 16 vCPUs (Intel Xeon).", "LAK Fermi sheets at 295 K, with their orbits in a magnetic field, in our DFT code, in which at least one calculation stopped for want of memory: 216 s on 16 vCPUs (Intel Xeon).", "LAK Fermi sheets at 295 K, with their orbits in a magnetic field, in our DFT code (9 atoms): 35 s on 16 vCPUs (AMD EPYC).", "HSE06 Fermi sheets at 295 K, with their orbits in a magnetic field, in our DFT code, in which at least one calculation stopped for want of memory: 197 s on 16 vCPUs (Intel Xeon).", "HSE06 Fermi sheets at 295 K, with their orbits in a magnetic field, in our DFT code (9 atoms): 88 s on 16 vCPUs (Intel Xeon).", "r²SCAN with spin–orbit coupling Fermi sheets at 295 K, with their orbits in a magnetic field, in our DFT code, in which at least one calculation stopped for want of memory: 272 s on 16 vCPUs (AMD EPYC).", "r²SCAN with spin–orbit coupling Fermi sheets at 295 K, with their orbits in a magnetic field, in our DFT code (9 atoms): 231 s on 16 vCPUs (Intel Xeon).", "r²SCAN Fermi sheets at 295 K, for the sum over their triangles, in our DFT code (9 atoms): 518 s on 16 vCPUs (Intel Xeon).", "PBEsol Fermi sheets at 295 K, for the sum over their triangles, in our DFT code (9 atoms): 41 s on 16 vCPUs (AMD EPYC).", "LAK Fermi sheets at 295 K, for the sum over their triangles, in our DFT code (9 atoms): 88 s on 16 vCPUs (AMD EPYC).", "HSE06 Fermi sheets at 295 K, for the sum over their triangles, in our DFT code (9 atoms): 207 s on 16 vCPUs (Intel Xeon).", "r²SCAN with spin–orbit coupling Fermi sheets at 295 K, for the sum over their triangles, in our DFT code (9 atoms): 167 s on 16 vCPUs (AMD EPYC)."]}